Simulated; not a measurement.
{"formula": "Ba6Se3SBr2", "space_group": "C2/m", "property": "electric field gradients and quadrupole couplings", "method": {"name": "r²SCAN+rVV10", "program": "dft", "known_error": "In our tests on 74 crystals, 83 quadrupole couplings of various elements lay typically 10% from the measured ones, and within 25% four times in five, though small ones can be far off."}, "notes": ["The gradients are for atoms at rest. Vzz is the tensor's principal value of largest size. A coupling is the size of eQVzz/h, for the isotope's tabulated quadrupole moment Q (Stone, IAEA, INDC(NDS)-0833, 2021). A site's number counts its element's sites in the structure's order."], "caution": "Some of these results are doubtful; see the notes after them.", "values": {"sites": {"Ba1": {"Vzz_1e21_V_per_m2": -4.75, "asymmetry": 0.48, "isotope": "137Ba", "quadrupole_coupling_size_MHz": 27.1, "highest_NQR_line_MHz": 14.1}, "Ba2": {"Vzz_1e21_V_per_m2": -4.88, "asymmetry": 0.45, "isotope": "137Ba", "quadrupole_coupling_size_MHz": 27.9, "highest_NQR_line_MHz": 14.4}, "Se1": {"Vzz_1e21_V_per_m2": 3.03, "asymmetry": 0.19}, "Se2": {"Vzz_1e21_V_per_m2": 1.74, "asymmetry": 0.91}, "S": {"Vzz_1e21_V_per_m2": -0.74, "asymmetry": 0.0, "isotope": "33S", "quadrupole_coupling_size_MHz": 1.25, "highest_NQR_line_MHz": 0.624}, "Br": {"Vzz_1e21_V_per_m2": -1.41, "asymmetry": 0.06, "Vzz_axis": "at 52° to its shortest bond (to Ba)", "isotope": "79Br", "quadrupole_coupling_size_MHz": 10.5, "highest_NQR_line_MHz": 5.25}}}, "structure": {"cell": {"a": 8.032, "b": 13.918, "c": 7.963, "beta": 109.61}, "sites": [["Ba", "4i", 0.2676, 0, 0.7575], ["Ba", "8j", 0.2449, 0.3405, 0.7567], ["Se", "2a", 0, 0, 0], ["Se", "4g", 0, 0.3291, 0], ["S", "2d", 0, 0.5, 0.5], ["Br", "4h", 0, 0.1661, 0.5]], "relaxed_in": "r²SCAN+rVV10", "starting_structure": "a calculated one from the Alexandria database"}, "ground_state": {"method": "r²SCAN+rVV10", "program": "dft", "energy_above_hull_meV_per_atom": 4, "magnetic_order": "none"}, "notes_on_the_results": {"notes": ["By Löwdin's projections, Br's p orbital along the axis of Vzz holds 1.79 electrons, and the two across it 1.78 each on average. These counts move charge from anions to cations, so they compare only between sites with like neighbours, and to about 0.03 electron. In our tests an imbalance of under 0.2 electron followed the gradient poorly.", "At Ba1, Ba2, Se1, Se2 and S, a coarser mesh of k-points may change the gradient by up to a quarter, or by 0.04 × 10²¹ V/m² where it is small.", "Where the asymmetry is near 1, Vzz's sign and axis say little."]}, "run_times": {"this_property": ["r²SCAN+rVV10 single point with electric field gradients, 2 runs (12 atoms): 32 s (8×8×8 k-mesh) and 32 s (252 k-points) on 16 vCPUs (Intel Xeon).", "r²SCAN+rVV10 single point (12 atoms, 252 k-points): 59 s on 16 vCPUs (Intel Xeon).", "Together these used 33 vCPU-minutes."]}}